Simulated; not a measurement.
{"formula": "SrMg2Cu2Ge2", "space_group": "R-3m", "property": "electric field gradients and quadrupole couplings", "method": {"name": "r²SCAN", "program": "dft", "known_error": "In our tests on 74 crystals, 83 quadrupole couplings of various elements lay typically 10% from the measured ones, and within 25% four times in five, though small ones can be far off."}, "notes": ["The gradients are for atoms at rest. Vzz is the tensor's principal value of largest size. A coupling is the size of eQVzz/h, for the isotope's tabulated quadrupole moment Q (Stone, IAEA, INDC(NDS)-0833, 2021)."], "caution": "Some of these results are doubtful; see the notes after them.", "structure": {"cell": {"a": 4.292, "c": 25.754}, "sites": [["Sr", "3a", 0, 0, 0], ["Mg", "6c", 0, 0, 0.1348], ["Cu", "6c", 0, 0, 0.4259], ["Ge", "6c", 0, 0, 0.2477]], "relaxed_in": "r²SCAN", "starting_structure": "a calculated one from the Alexandria database"}, "values": {"sites": {"Sr": {"Vzz_1e21_V_per_m2": -1.38, "asymmetry": 0.0, "isotope": "87Sr", "quadrupole_coupling_size_MHz": 10.2, "highest_NQR_line_MHz": 1.7}, "Mg": {"Vzz_1e21_V_per_m2": 0.55, "asymmetry": 0.0, "isotope": "25Mg", "quadrupole_coupling_size_MHz": 2.67, "highest_NQR_line_MHz": 0.801}, "Cu": {"Vzz_1e21_V_per_m2": 5.37, "asymmetry": 0.0, "Vzz_axis": "along c", "isotope": "63Cu", "quadrupole_coupling_size_MHz": 28.6, "highest_NQR_line_MHz": 14.3}, "Ge": {"Vzz_1e21_V_per_m2": 2.13, "asymmetry": 0.0, "isotope": "73Ge", "quadrupole_coupling_size_MHz": 10.1, "highest_NQR_line_MHz": 1.68}}}, "ground_state": {"method": "r²SCAN", "program": "dft", "energy_above_hull_meV_per_atom": 16, "magnetic_order": "none"}, "notes_on_the_results": {"notes": ["By Löwdin's projections, Cu's d orbitals hold 9.78 electrons, and dxy + dx²−y² − (dxz + dyz)/2 − dz² is −0.06, with z along the axis of Vzz. These counts move charge from anions to cations, so they compare only between sites with like neighbours, and to about 0.03 electron. A positive imbalance makes Vzz more positive, but uneven p orbitals, which aren't counted, often outweigh it.", "At Sr, Mg and Ge, a coarser mesh of k-points may change the gradient by up to a quarter, or by 0.04 × 10²¹ V/m² where it is small."]}, "run_times": {"this_property": ["r²SCAN single point with electric field gradients (7 atoms, 3,200 k-points): 11 s on 16 vCPUs (AMD EPYC).", "r²SCAN single point with electric field gradients (7 atoms, 1,350 k-points): 21 s on 4 vCPUs (AMD EPYC).", "r²SCAN single point (7 atoms, 722 k-points): 21 s on 4 vCPUs (AMD EPYC).", "Together these used 5.7 vCPU-minutes."]}}